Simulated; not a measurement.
{"formula": "MgAuZn", "space_group": "P-62m", "property": "Mössbauer parameters", "of": {"nucleus": "197Au"}, "method": {"name": "r²SCAN", "program": "dft", "known_error": "Those of linear gold(I) were 11 to 38% too small, and those of square-planar gold(III) up to 1.9 mm/s off, most of all where the measured one is near zero."}, "notes": ["Spin–orbit coupling is left out, which can move the gradients at and beside Au. In our tests it moved some heavy elements' by next to nothing, and Bi's in Bi₂Se₃ by over half.", "The line was fitted to shifts from −1.47 to +2.45 mm/s, so one outside that range may be further off."], "caution": "Some of these results are doubtful; see the notes after them.", "structure": {"cell": {"a": 6.835, "c": 3.946}, "sites": [["Mg", "3f", 0.4155, 0, 0], ["Au", "1a", 0, 0, 0], ["Au", "2d", "1/3", "2/3", 0.5], ["Zn", "3g", 0.7497, 0, 0.5]], "relaxed_in": "r²SCAN", "starting_structure": "a calculated one from the Alexandria database"}, "values": {"sites": {"Au1": {"isomer_shift_mm_per_s": null, "quadrupole_splitting_mm_per_s": -0.45, "Vzz_1e21_V_per_m2": -4.22, "asymmetry": 0, "Vzz_axis": "along c"}, "Au2": {"isomer_shift_mm_per_s": null, "quadrupole_splitting_mm_per_s": 0.9, "Vzz_1e21_V_per_m2": 8.53, "asymmetry": 0, "Vzz_axis": "along c"}}}, "ground_state": {"method": "r²SCAN", "program": "dft", "energy_above_hull_meV_per_atom": 9, "magnetic_order": "none"}, "notes_on_the_results": {"notes": ["The parameters are for atoms at rest. Velocities are for the γ ray of 77.3 keV. The splitting has the sign of eQVzz, for the ground level's tabulated quadrupole moment Q of +547 mb (Stone, IAEA, INDC(NDS)-0833, 2021). A site's number counts its element's sites in the structure's order.", "At Au1 the isomer shift comes out as +5.39 mm/s.", "At Au1, a coarser mesh of k-points changes the quadrupole splitting by 0.03 mm/s.", "At Au2 the isomer shift comes out as +5.82 mm/s.", "By Löwdin's projections in the DFT code, Au1's d orbitals hold 9.80 electrons, and dxy + dx²−y² − (dxz + dyz)/2 − dz² is +0.03, with z along the axis of Vzz; Au2's d orbitals hold 9.82 electrons, and dxy + dx²−y² − (dxz + dyz)/2 − dz² is −0.02, with z along the axis of Vzz. These counts move charge from anions to cations, so they compare only between sites with like neighbours, and to about 0.03 electron. A positive imbalance makes Vzz more positive, but uneven p orbitals, which aren't counted, often outweigh it.", "The isomer shift is against a source in Pt, from the density at the nucleus by a straight line that is fitted to the measured shifts of 12 sites. It misses those by nearly a fifth of their range, so the shift isn't given as a value.", "The remaining notes are on the crystal's structure and ground state.", "The crystal lies 9 meV per atom above another structure of this formula, one from Alexandria in space group Cmcm."]}, "run_times": {"this_property": ["r²SCAN single point with electric field gradients (9 atoms, 3,024 k-points): 2.0 min on 4 vCPUs (Intel Xeon).", "r²SCAN single point with electric field gradients on a coarser k-mesh as a check (9 atoms, 1,600 k-points): 21 s on 4 vCPUs (AMD EPYC).", "r²SCAN single point (9 atoms, 637 k-points): 26 s on 4 vCPUs (AMD EPYC).", "Together these used 11 vCPU-minutes."]}}